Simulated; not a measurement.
{"formula": "Li4CoSiO6", "space_group": "C2", "property": "band gap", "method": {"name": "HSE06, without phonons or spin–orbit coupling", "program": "dft", "known_error": "In our tests on 44 magnetic insulators of 3d metals, HSE06 missed the measured gap, mostly an edge of absorption, by 0.7 eV on average, and was usually too wide."}, "notes": ["Excitations within a partly filled d shell can absorb light far below this gap.", "Coordinates of k are in the reciprocal axes of the conventional cell.", "The remaining notes are on the crystal's structure and ground state.", "r²SCAN+U can choose the wrong magnetic order, or give one to a crystal that really has none."], "caution": "The crystal's structure or ground state is in some doubt; see the notes after the results.", "structure": {"cell": {"a": 4.815, "b": 8.271, "c": 4.954, "beta": 109.55}, "sites": [["Li", "2a", 0, 0, 0], ["Li", "2a", 0, 0.3205, 0], ["Li", "2a", 0, 0.647, 0], ["Li", "2b", 0, 0.1558, 0.5], ["Co", "2b", 0, 0.4875, 0.5], ["Si", "2b", 0, 0.8254, 0.5], ["O", "4c", 0.2088, 0.6649, 0.7186], ["O", "4c", 0.2364, 0.8377, 0.285], ["O", "4c", 0.2428, 0.9722, 0.7197]], "relaxed_in": "r²SCAN+U (U = 2.3 eV on Co)", "starting_structure": "a calculated one from the Open Quantum Materials Database"}, "values": {"band_gap_eV": 2.78, "gap_type": "direct", "valence_top_at": "zone-boundary point k = (0, 1, 0)", "conduction_bottom_at": "zone-boundary point k = (0, 1, 0)", "least_direct_gap_eV": 2.78, "sizes_of_the_largest_moments_within_atomic_spheres_μB": {"Co": 0.96}}, "ground_state": {"method": "r²SCAN+U", "program": "dft", "energy_above_hull_meV_per_atom": 32, "band_gap_eV": 1.64, "magnetic_order": "ferromagnetic", "kind_of_order_is_decided_in_this_method": false}, "notes_on_the_results": {"notes": ["Both edges belong to the minority spin.", "The remaining notes are on the crystal's structure and ground state.", "The magnetic order is undecided, since the lowest states are too close to rank with confidence.", "The gap depends on the order: in r²SCAN+U and on the same k-points, another state, with opposed spins and no net moment, has a gap that is 0.11 eV wider."]}, "run_times": {"this_property": ["HSE06 single point with band energies (12 atoms, 84 k-points, bands at 4 k-points, spin-polarised): 27 s on 16 vCPUs (Intel Xeon)."]}}